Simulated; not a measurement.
{"material": "AgMg(110) on MoSi₂(110) (molybdenum disilicide structure)", "family": "metal films on silicides and a germanide", "design": {"metal": "AgMg(110)", "substrate": "MoSi2(110)"}, "interface": "AgMg(110) on MoSi₂(110) (molybdenum disilicide structure)", "metal_structure": "caesium chloride", "model": "A clean film on a clean face, at 0 K. It is strained to a common cell with at least six of its atoms to a layer, and never to a smaller one or a multiple of that, even where the two lattices match, so it usually meets the face at many different sites. The work of adhesion is the work to part them, or twice the metal's surface energy if that is less. The contact angle follows from it by the Young–Dupré equation.", "method": "r²SCAN+rVV10 with PAW at 450 eV, in the DFT code. The learned potential PET-MAD searched for the face's reconstruction and the film's placing, and DFT relaxed the lowest that it found, with the ceramic's lower half held and the film's outer layers rigid. There is no dipole correction. Each material's crystal and surface energy, and an insulator's band edges, were calculated once beforehand, and aren't among this design's timed runs.", "check_against_measurements": {"summary": "No measurement of wetting was found for these crystals, so the values are unchecked. On insulating oxides and halides, the same method's changes were 0.73 J/m² off, against 0.84 for predicting none.", "properties": {}}, "warnings": ["The film is perfectly ordered, and none of its elements is let gather at a face. Its contact angle is only formal."], "work_of_adhesion_J_per_m2": 2.15, "work_to_part_J_per_m2": 2.15, "work_to_part_before_sides_relax_J_per_m2": 2.23, "work_to_part_by_PET_MAD_J_per_m2": 2.02, "given_back_as_sides_relax_J_per_m2": {"film": 0.06, "ceramic": 0.03}, "contact_angle_degrees": 14, "metal_surface_energy_J_per_m2": 1.09, "ceramic_surface_energy_mean_of_both_faces_J_per_m2": 2.56, "first_layer_above_highest_ceramic_atom_angstrom": 2.34, "first_layer_to_nearest_ceramic_atom": {"Ag–Mo": {"least_angstrom": 2.87, "mean_angstrom": 3.0, "film_atoms": 7, "film_atoms_near_the_least": 7, "near_means_within_angstrom": 0.35}, "Ag–Si": {"least_angstrom": 2.64, "mean_angstrom": 2.75, "film_atoms": 7, "film_atoms_near_the_least": 7, "near_means_within_angstrom": 0.35}, "Mg–Mo": {"least_angstrom": 2.79, "mean_angstrom": 2.93, "film_atoms": 7, "film_atoms_near_the_least": 6, "near_means_within_angstrom": 0.35}, "Mg–Si": {"least_angstrom": 2.74, "mean_angstrom": 2.79, "film_atoms": 7, "film_atoms_near_the_least": 7, "near_means_within_angstrom": 0.35}}, "in_the_top_angstrom_of_a_cell_of_the_bare_face": "2 Si and 1 Mo", "area_angstrom2": 105.9, "film_principal_strains": [0.0183, -0.0276], "angle_as_laid_between_film_shortest_in_plane_bond_and_face_shortest_repeat_degrees": 23.4, "k_mesh": [6, 1, 1], "crystals": ["MoSi₂ is indexed in I4/mmm, with a = 3.197 Å, c = 7.811 Å, as DFT relaxed it. It started from the Crystallography Open Database's entry 1010282, which PET-MAD relaxed first.", "AgMg is indexed in Pm-3m, with a = 3.288 Å, as DFT relaxed it. It started from the Crystallography Open Database's entry 1509456, which PET-MAD relaxed first."], "structure_relaxed_by_PET_MAD": {"cell_angstrom": [[-2.265, 3.913, 0.0], [-20.282, -11.738, 0.0], [0.0, 0.0, 27.178]], "elements": ["Mo", "Mo", "Mo", "Mo", "Mo", "Mo", "Si", "Si", "Si", "Si", "Si", "Si", "Si", "Si", "Si", "Si", "Si", "Si", "Mo", "Mo", "Mo", "Mo", "Mo", "Mo", "Si", "Si", "Si", "Si", "Si", "Si", "Si", "Si", "Si", "Si", "Si", "Si", "Mo", "Mo", "Mo", "Mo", "Mo", "Mo", "Si", "Si", "Si", "Si", "Si", "Si", "Si", "Si", "Si", "Si", "Si", "Si", "Mo", "Mo", "Mo", "Mo", "Mo", "Mo", "Si", "Si", "Si", "Si", "Si", "Si", "Si", "Si", "Si", "Si", "Si", "Si", "Mg", "Mg", "Mg", "Mg", "Mg", "Mg", "Mg", "Ag", "Ag", "Ag", "Ag", "Ag", "Ag", "Ag", "Mg", "Mg", "Mg", "Mg", "Mg", "Mg", "Mg", "Ag", "Ag", "Ag", "Ag", "Ag", "Ag", "Ag", "Mg", "Mg", "Mg", "Mg", "Mg", "Mg", "Mg", "Ag", "Ag", "Ag", "Ag", "Ag", "Ag", "Ag", "Mg", "Mg", "Mg", "Mg", "Mg", "Mg", "Mg", "Ag", "Ag", "Ag", "Ag", "Ag", "Ag", "Ag"], "positions_angstrom": [[-14.652, -5.869, 5.577], [-12.404, -1.957, 5.577], [-7.891, -1.957, 5.577], [-5.643, 1.956, 5.577], [-21.412, -9.782, 5.577], [-19.164, -5.869, 5.577], [-12.384, -4.556, 5.5], [-10.136, -0.643, 5.5], [-5.623, -0.643, 5.5], [-3.375, 3.269, 5.5], [-19.145, -8.469, 5.5], [-16.897, -4.556, 5.5], [-16.922, -7.181, 5.5], [-12.41, -7.181, 5.5], [-10.161, -3.268, 5.5], [-5.649, -3.268, 5.5], [-3.401, 0.644, 5.5], [-19.17, -11.094, 5.5], [-18.034, -7.826, 7.746], [-13.521, -7.826, 7.746], [-11.273, -3.913, 7.746], [-6.761, -3.913, 7.746], [-4.513, -0.0, 7.746], [0.0, 0.0, 7.746], [-15.768, -6.514, 7.746], [-11.255, -6.514, 7.746], [-9.007, -2.601, 7.746], [-4.494, -2.601, 7.746], [-2.246, 1.312, 7.746], [-18.016, -10.427, 7.746], [-13.54, -5.225, 7.746], [-9.027, -5.225, 7.746], [-6.779, -1.312, 7.746], [-2.266, -1.312, 7.746], [-20.3, -9.137, 7.746], [-15.788, -9.137, 7.746], [-14.648, -5.88, 10.0], [-10.144, -5.862, 10.009], [-7.899, -1.947, 10.014], [-3.374, -1.971, 10.005], [-1.138, 1.967, 10.012], [-16.906, -9.78, 10.011], [-12.386, -4.551, 10.006], [-7.875, -4.546, 10.013], [-5.623, -0.654, 10.002], [-1.123, -0.643, 10.012], [-19.162, -8.469, 10.025], [-14.635, -8.484, 10.011], [-16.926, -7.181, 10.01], [-12.397, -7.187, 10.01], [-10.155, -3.252, 10.027], [-5.643, -3.26, 10.016], [-3.391, 0.638, 10.004], [-19.177, -11.087, 10.012], [-18.037, -7.813, 12.214], [-15.764, -3.953, 12.198], [-11.293, -3.898, 12.211], [-9.033, 0.028, 12.209], [-4.49, -0.04, 12.188], [-2.289, 3.934, 12.204], [-15.736, -6.564, 12.219], [-13.532, -2.568, 12.26], [-9.018, -2.574, 12.327], [-6.729, 1.262, 12.272], [-2.278, 1.329, 12.23], [-20.311, -6.5, 12.226], [-13.512, -5.275, 12.218], [-9.03, -5.184, 12.227], [-6.773, -1.277, 12.224], [-2.236, -1.359, 12.262], [-20.32, -9.107, 12.323], [-15.805, -9.117, 12.27], [-2.057, 2.671, 14.724], [-5.067, 1.013, 14.711], [-7.985, -0.761, 14.726], [-10.821, -2.426, 14.702], [-13.728, -4.004, 14.626], [-16.675, -5.694, 14.636], [-19.477, -7.409, 14.712], [-2.386, -0.078, 14.603], [-5.456, -1.855, 14.615], [-8.266, -3.569, 14.824], [-11.098, -5.146, 14.878], [-14.089, -6.792, 14.822], [-16.984, -8.522, 14.894], [-19.738, -10.2, 14.787], [-1.001, 0.678, 17.04], [-3.895, -0.988, 16.987], [-6.778, -2.669, 17.056], [-9.689, -4.346, 17.113], [-12.598, -6.02, 17.073], [-15.477, -7.684, 17.084], [-18.386, -9.373, 17.112], [-3.578, 1.804, 16.95], [-6.478, 0.124, 16.957], [-9.375, -1.576, 16.993], [-12.313, -3.208, 16.978], [-15.153, -4.923, 16.935], [-18.062, -6.532, 16.991], [-20.946, -8.264, 16.985], [-2.128, 2.64, 19.354], [-5.026, 0.963, 19.354], [-7.923, -0.714, 19.354], [-10.821, -2.391, 19.354], [-13.718, -4.068, 19.354], [-16.616, -5.745, 19.354], [-19.513, -7.422, 19.354], [-2.445, -0.155, 19.354], [-5.342, -1.832, 19.354], [-8.24, -3.509, 19.354], [-11.137, -5.186, 19.354], [-14.035, -6.863, 19.354], [-16.932, -8.54, 19.354], [-19.83, -10.216, 19.354], [-0.996, 0.684, 21.678], [-3.894, -0.993, 21.678], [-6.791, -2.67, 21.678], [-9.688, -4.347, 21.678], [-12.586, -6.024, 21.678], [-15.483, -7.701, 21.678], [-18.381, -9.378, 21.678], [-3.577, 1.801, 21.678], [-6.475, 0.124, 21.678], [-9.372, -1.552, 21.678], [-12.27, -3.229, 21.678], [-15.167, -4.906, 21.678], [-18.064, -6.583, 21.678], [-20.962, -8.26, 21.678]]}, "structure_relaxed_by_DFT": {"cell_angstrom": [[-2.265, 3.913, 0.0], [-20.282, -11.738, 0.0], [0.0, 0.0, 27.178]], "elements": ["Mo", "Mo", "Mo", "Mo", "Mo", "Mo", "Si", "Si", "Si", "Si", "Si", "Si", "Si", "Si", "Si", "Si", "Si", "Si", "Mo", "Mo", "Mo", "Mo", "Mo", "Mo", "Si", "Si", "Si", "Si", "Si", "Si", "Si", "Si", "Si", "Si", "Si", "Si", "Mo", "Mo", "Mo", "Mo", "Mo", "Mo", "Si", "Si", "Si", "Si", "Si", "Si", "Si", "Si", "Si", "Si", "Si", "Si", "Mo", "Mo", "Mo", "Mo", "Mo", "Mo", "Si", "Si", "Si", "Si", "Si", "Si", "Si", "Si", "Si", "Si", "Si", "Si", "Mg", "Mg", "Mg", "Mg", "Mg", "Mg", "Mg", "Ag", "Ag", "Ag", "Ag", "Ag", "Ag", "Ag", "Mg", "Mg", "Mg", "Mg", "Mg", "Mg", "Mg", "Ag", "Ag", "Ag", "Ag", "Ag", "Ag", "Ag", "Mg", "Mg", "Mg", "Mg", "Mg", "Mg", "Mg", "Ag", "Ag", "Ag", "Ag", "Ag", "Ag", "Ag", "Mg", "Mg", "Mg", "Mg", "Mg", "Mg", "Mg", "Ag", "Ag", "Ag", "Ag", "Ag", "Ag", "Ag"], "positions_angstrom": [[-14.652, -5.869, 5.577], [-12.404, -1.957, 5.577], [-7.891, -1.957, 5.577], [-5.643, 1.956, 5.577], [-21.412, -9.782, 5.577], [-19.164, -5.869, 5.577], [-12.384, -4.556, 5.5], [-10.136, -0.643, 5.5], [-5.623, -0.643, 5.5], [-3.375, 3.269, 5.5], [-19.145, -8.469, 5.5], [-16.897, -4.556, 5.5], [-16.922, -7.181, 5.5], [-12.41, -7.181, 5.5], [-10.161, -3.268, 5.5], [-5.649, -3.268, 5.5], [-3.401, 0.644, 5.5], [-19.17, -11.094, 5.5], [-18.034, -7.826, 7.746], [-13.521, -7.826, 7.746], [-11.273, -3.913, 7.746], [-6.761, -3.913, 7.746], [-4.513, 0.0, 7.746], [0.0, 0.0, 7.746], [-15.768, -6.514, 7.746], [-11.255, -6.514, 7.746], [-9.007, -2.601, 7.746], [-4.494, -2.601, 7.746], [-2.246, 1.312, 7.746], [-18.016, -10.427, 7.746], [-13.54, -5.225, 7.746], [-9.027, -5.225, 7.746], [-6.779, -1.312, 7.746], [-2.266, -1.312, 7.746], [-20.3, -9.137, 7.746], [-15.788, -9.137, 7.746], [-14.64, -5.892, 9.983], [-10.145, -5.859, 9.988], [-7.899, -1.945, 9.987], [-3.369, -1.975, 9.974], [-1.139, 1.969, 9.984], [-16.905, -9.777, 9.988], [-12.388, -4.553, 10.015], [-7.878, -4.544, 10.019], [-5.622, -0.661, 10.01], [-1.127, -0.646, 10.021], [-19.17, -8.467, 10.037], [-14.631, -8.496, 10.026], [-16.922, -7.182, 10.015], [-12.39, -7.198, 10.023], [-10.154, -3.245, 10.039], [-5.638, -3.259, 10.023], [-3.386, 0.633, 10.01], [-19.178, -11.084, 10.018], [-18.048, -7.802, 12.2], [-15.742, -3.988, 12.201], [-11.296, -3.878, 12.201], [-9.025, 0.035, 12.201], [-4.481, -0.05, 12.182], [-2.297, 3.934, 12.199], [-15.714, -6.601, 12.225], [-13.522, -2.546, 12.28], [-9.006, -2.545, 12.355], [-6.7, 1.245, 12.277], [-2.278, 1.342, 12.236], [-20.324, -6.488, 12.229], [-13.494, -5.316, 12.227], [-9.037, -5.161, 12.23], [-6.781, -1.272, 12.234], [-2.235, -1.393, 12.271], [-20.351, -9.1, 12.35], [-15.83, -9.121, 12.294], [-2.048, 2.656, 14.704], [-5.072, 1.023, 14.693], [-7.984, -0.773, 14.708], [-10.81, -2.437, 14.691], [-13.735, -4.014, 14.625], [-16.66, -5.691, 14.632], [-19.475, -7.434, 14.698], [-2.397, -0.087, 14.56], [-5.446, -1.848, 14.57], [-8.278, -3.572, 14.764], [-11.093, -5.202, 14.784], [-14.107, -6.749, 14.749], [-16.94, -8.555, 14.797], [-19.742, -10.206, 14.74], [-1.004, 0.683, 16.968], [-3.9, -0.983, 16.91], [-6.784, -2.663, 16.983], [-9.696, -4.351, 17.043], [-12.598, -6.016, 17.009], [-15.48, -7.683, 17.017], [-18.377, -9.372, 17.041], [-3.574, 1.814, 16.921], [-6.49, 0.127, 16.926], [-9.385, -1.58, 16.969], [-12.315, -3.208, 16.958], [-15.151, -4.925, 16.943], [-18.058, -6.531, 16.961], [-20.934, -8.259, 16.963], [-2.13, 2.645, 19.304], [-5.027, 0.968, 19.304], [-7.925, -0.709, 19.304], [-10.822, -2.386, 19.304], [-13.72, -4.063, 19.304], [-16.617, -5.74, 19.304], [-19.514, -7.417, 19.304], [-2.446, -0.15, 19.304], [-5.344, -1.827, 19.304], [-8.241, -3.504, 19.304], [-11.139, -5.181, 19.304], [-14.036, -6.858, 19.304], [-16.934, -8.535, 19.304], [-19.831, -10.212, 19.304], [-0.998, 0.688, 21.629], [-3.895, -0.989, 21.629], [-6.792, -2.666, 21.629], [-9.69, -4.342, 21.629], [-12.587, -6.019, 21.629], [-15.485, -7.696, 21.629], [-18.382, -9.373, 21.629], [-3.579, 1.806, 21.629], [-6.476, 0.129, 21.629], [-9.373, -1.548, 21.629], [-12.271, -3.224, 21.629], [-15.168, -4.901, 21.629], [-18.066, -6.578, 21.629], [-20.963, -8.255, 21.629]]}, "run_times": ["search of a film's placings with PET-MAD (128 atoms): 65 s on 16 vCPUs (Intel Xeon).", "r²SCAN+rVV10 relaxation of a slab, 5 runs (56 to 128 atoms): 62 to 222 s each on 16 vCPUs (AMD EPYC, Intel Xeon)."]}